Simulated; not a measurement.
{"formula": "Ni4Pt2Ge", "space_group": "P1", "property": "plasma frequency and Fermi velocity", "method": {"name": "r²SCAN", "program": "The DFT code and BoltzTraP2 26.3.1", "known_error": "In our tests on 28 metals, its plasma frequencies missed the measured ones by 13% in the median and were mostly too high, most of all in the magnets Fe and FeSn, at 1.7 and 2.6 times the measured."}, "notes": ["BoltzTraP2 interpolated the bands from 13861 irreducible k-points. The sums over the Fermi surface are at 300 K, without spin–orbit coupling. The plasma frequency is Drude's, unscreened. All electrons are taken to have one mean free path λ, which isn't calculated. Correlations that make electrons heavier are left out.", "These are the figures of the magnetic order that is given, and can change much with that order.", "The remaining notes are on the crystal's structure and ground state.", "r²SCAN can give a metal moments that are too large, or that the real one lacks, and can choose the wrong order."], "structure": {"cell": {"a": 5.295, "b": 5.724, "c": 6.396, "alpha": 69.12, "beta": 88.66, "gamma": 76.01}, "sites": [["Ni", "1a", 0, 0, 0], ["Ni", "1a", 0.0466, 0.6881, 0.458], ["Ni", "1a", 0.1113, 0.4193, 0.8635], ["Ni", "1a", 0.1857, 0.1284, 0.3008], ["Ni", "1a", 0.3893, 0.2533, 0.6005], ["Ni", "1a", 0.5334, 0.7021, 0.4555], ["Ni", "1a", 0.755, 0.8555, 0.7308], ["Ni", "1a", 0.911, 0.2794, 0.5839], ["Pt", "1a", 0.3261, 0.5694, 0.165], ["Pt", "1a", 0.623, 0.4125, 0.8594], ["Pt", "1a", 0.6992, 0.1141, 0.3181], ["Pt", "1a", 0.8289, 0.5813, 0.1569], ["Ge", "1a", 0.2283, 0.8483, 0.7033], ["Ge", "1a", 0.4716, 0.0041, 0.0253]], "relaxed_in": "r²SCAN", "starting_structure": "a calculated one from the Alexandria database"}, "values": {"plasma_frequency_eV": 3.11, "rms_fermi_velocity_1e5_m_per_s": 2.22, "resistivity_times_mean_free_path_1e-16_ohm_m2": 15.3, "lowest_plasma_frequency_eV": 2.98, "highest_plasma_frequency_eV": 3.25, "resistivity_times_mean_free_path_along_best_axis_1e-16_ohm_m2": 13.9, "resistivity_times_mean_free_path_along_worst_axis_1e-16_ohm_m2": 16.9, "spin_polarisation_of_current_percent": 62}, "ground_state": {"method": "r²SCAN", "program": "dft", "energy_above_hull_meV_per_atom": 86, "magnetic_order": "ferromagnetic"}, "notes_on_the_results": {"notes": ["The plasma frequency is 3.25 eV at 17° from b, 3.08 at 18° from [10−1] and 2.98 at 12° from [1−11], with a root mean square of 3.11.", "The resistivity times λ is 13.9 × 10⁻¹⁶ Ω m² at 12° from [110], 15.4 at 13° from [1−1−1] and 16.9 at 18° from [01−1], with a harmonic mean of 15.3.", "The mean plasma frequency is 2.79 eV for the majority spin and 1.36 eV for the minority spin, which add in squares. In these sums the two spins have 0.22 and 0.71 states per eV and atom, with root-mean-square velocities of 4.08 and 1.12 × 10⁵ m/s. With one relaxation time, the current's spin polarisation is 62%, in favour of the majority spin."]}, "run_times": {"this_property": ["r²SCAN single point with band energies, 65 runs (14 atoms, 576 k-points, spin-polarised): from 2.2 min (bands at 349 k-points) to 10 min (bands at 355 k-points) on 16 vCPUs, summing to 5.3 h.", "BoltzTraP2, band interpolation and Boltzmann transport, 3 runs (14 atoms, 20 bands): from 6 s (218 irreducible k-points) to 16 s (1,682 irreducible k-points) on 4 vCPUs (Intel Xeon), summing to 29 s.", "BoltzTraP2, band interpolation and Boltzmann transport, 2 runs (14 atoms, 20 bands): 51 s (4,888 irreducible k-points) and 7.7 min (13,861 irreducible k-points) on 32 vCPUs (Intel Xeon).", "Together these used 90 vCPU-hours."]}}